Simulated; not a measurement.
{"formula": "Rb2NpO2F4", "space_group": "C2/m", "property": "Mössbauer parameters", "of": {"nucleus": "237Np"}, "method": {"name": "r²SCAN", "program": "dft", "known_error": "In our tests its isomer shifts missed 6 measured ones by 6 mm/s on average, of a range of 92."}, "notes": ["The parameters are for atoms at rest. They are calculated with harder PAW data than usual. Velocities are for the γ ray of 59.54 keV. They are calculated without the U, on the structure and in the magnetic order that r²SCAN+U gave. The coupling is eQVzz, for the ground level's tabulated quadrupole moment Q of +3886 mb (Stone, IAEA, INDC(NDS)-0833, 2021).", "The isomer shift is against NpAl₂, from the density at the nucleus by a straight line that is fitted to the measured shifts of 6 sites. So few sites, of which only one is in a metal, make the known error itself unsure. The one of Np(VI) was missed by 16 mm/s when it was left out of the fit. We haven't compared this nucleus's calculated couplings with measured ones.", "Spin–orbit coupling is left out, which can move the gradients at and beside Np. In our tests it moved some heavy elements' by next to nothing, and Bi's in Bi₂Se₃ by over half.", "The gradients are those of the magnetic state, whose order, uneven filling of the orbitals or slight distortion can give a site a gradient or an asymmetry that the structure's symmetry forbids.", "The remaining notes are on the crystal's structure and ground state.", "The ground state's moments on neptunium are the spins alone, without the orbital moments that spin–orbit coupling brings. The real moments on neptunium, and their order, may be quite different, or they may vanish.", "With spin–orbit coupling a gap in r²SCAN+U is usually too narrow, so it needn't be nearer the real one than the gap without.", "r²SCAN+U can choose the wrong magnetic order, or give one to a crystal that really has none."], "caution": "The crystal's structure or ground state is in some doubt; see the notes after the results.", "structure": {"cell": {"a": 10.519, "b": 6.411, "c": 4.773, "beta": 91.93}, "sites": [["Rb", "4i", 0.3384, 0, 0.6976], ["Np", "2a", 0, 0, 0], ["O", "4i", 0.134, 0, 0.2399], ["F", "8j", 0.0924, 0.2529, 0.7764]], "relaxed_in": "r²SCAN+U (U = 1 eV on Np)", "starting_structure": "a calculated one, made by putting other elements into a structure from the Materials Project or the Crystallography Open Database and relaxing it with the learned potential PET-OMat"}, "values": {"sites": {"Np": {"isomer_shift_mm_per_s": -53, "quadrupole_coupling_mm_per_s": null}}}, "ground_state": {"method": "r²SCAN+U", "program": "dft", "energy_above_hull_meV_per_atom": 0, "magnetic_order": "ferromagnetic", "kind_of_order_is_decided_in_this_method": false}, "notes_on_the_results": {"notes": ["At Np the calculation gives a quadrupole coupling eQVzz of +211.28 mm/s, from Vzz = +108 towards a neighbouring O and η = 0.42, with Vzz in 10²¹ V/m².", "No quadrupole coupling is given as a value, since the f shell may be partly filled, and this calculation can't be relied on for which of its orbitals are filled.", "No hyperfine field is given, since at Np it usually comes mostly from the 5f electrons' orbital moment, which needs spin–orbit coupling.", "The remaining notes are on the crystal's structure and ground state.", "The magnetic order is undecided, since the lowest states are too close to rank with confidence.", "The electrons with a U may settle in several states, and this is the lowest that a search found in this cell."]}, "run_times": {"this_property": ["r²SCAN single point (9 atoms, 50 k-points, spin-polarised): 22 s on 4 vCPUs (Intel Xeon).", "r²SCAN single point (9 atoms, 240 k-points, spin-polarised): 24 s on 16 vCPUs (Intel Xeon).", "r²SCAN single point with electric field gradients (9 atoms, 240 k-points, spin-polarised, 800 eV cutoff): 51 s on 16 vCPUs (Intel Xeon).", "Together these used 21 vCPU-minutes."]}}